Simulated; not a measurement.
{"formula": "TeS", "space_group": "P1", "property": "electric field gradients and quadrupole couplings", "method": {"name": "r²SCAN+rVV10", "program": "dft", "known_error": "In our tests on 74 crystals, 83 quadrupole couplings of various elements lay typically 10% from the measured ones, and within 25% four times in five, though small ones can be far off."}, "notes": ["The gradients are for atoms at rest. Vzz is the tensor's principal value of largest size. A coupling is the size of eQVzz/h, for the isotope's tabulated quadrupole moment Q (Stone, IAEA, INDC(NDS)-0833, 2021). A site's number counts its element's sites in the structure's order.", "Spin–orbit coupling is left out, which can move the gradients at and beside Te. In our tests it moved some heavy elements' by next to nothing, and Bi's in Bi₂Se₃ by over half.", "The remaining notes are on the crystal's structure and ground state.", "Without spin–orbit coupling, a narrow gap in r²SCAN+rVV10 of a compound of Sb, Te, Hg or Tl can be too wide as well as too narrow.", "With spin–orbit coupling a gap in r²SCAN+rVV10 is usually too narrow, so it needn't be nearer the real one than the gap without."], "values": {"sites": {"Te1": {"Vzz_1e21_V_per_m2": -103, "asymmetry": 0.22}, "Te2": {"Vzz_1e21_V_per_m2": -79.1, "asymmetry": 0.39}, "Te3": {"Vzz_1e21_V_per_m2": -75.6, "asymmetry": 0.46}, "S1": {"Vzz_1e21_V_per_m2": -16.0, "asymmetry": 0.67, "Vzz_axis": "at 88° to its shortest bond (to Te)", "isotope": "33S", "quadrupole_coupling_size_MHz": 26.9, "highest_NQR_line_MHz": 14.4}, "S2": {"Vzz_1e21_V_per_m2": -20.6, "asymmetry": 0.77, "Vzz_axis": "at 87° to its shortest bond (to S)", "isotope": "33S", "quadrupole_coupling_size_MHz": 34.6, "highest_NQR_line_MHz": 18.9}, "S3": {"Vzz_1e21_V_per_m2": -21.3, "asymmetry": 0.73, "Vzz_axis": "at 88° to its shortest bond (to S)", "isotope": "33S", "quadrupole_coupling_size_MHz": 35.7, "highest_NQR_line_MHz": 19.4}}}, "structure": {"cell": {"a": 4.274, "b": 4.384, "c": 10.332, "alpha": 89.4, "beta": 89.12, "gamma": 62.41}, "sites": [["Te", "1a", 0, 0, 0], ["Te", "1a", 0.0013, 1.0016, 0.524], ["Te", "1a", 0.7335, 0.7283, 0.3352], ["S", "1a", 0.5356, 0.1928, 0.1678], ["S", "1a", 0.5262, 0.2045, 0.6948], ["S", "1a", 0.725, 0.8136, 0.8319]], "relaxed_in": "r²SCAN+rVV10", "starting_structure": "a guess, made by putting other elements into another crystal's structure, and relaxing or resizing it with learned potentials"}, "ground_state": {"method": "r²SCAN+rVV10", "program": "dft", "energy_above_hull_meV_per_atom": 38, "magnetic_order": "none"}, "notes_on_the_results": {"notes": ["By Löwdin's projections, S1's p orbital along the axis of Vzz holds 1.76 electrons, and the two across it 1.32 each on average; S2's p orbital along the axis of Vzz holds 1.79 electrons, and the two across it 1.23 each on average; S3's p orbital along the axis of Vzz holds 1.79 electrons, and the two across it 1.22 each on average. These counts move charge from anions to cations, so they compare only between sites with like neighbours, and to about 0.03 electron. In our tests such counts followed large changes of a gradient, but not always those of about 10%."]}, "run_times": {"this_property": ["r²SCAN+rVV10 single point with electric field gradients (6 atoms, 252 k-points): 11 s on 16 vCPUs (AMD EPYC).", "r²SCAN+rVV10 single point (6 atoms, 252 k-points): 16 s on 16 vCPUs (AMD EPYC).", "Together these used 7.2 vCPU-minutes."]}}